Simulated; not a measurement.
{"formula": "BaIrBi3", "space_group": "Pmn2_1", "property": "plasma frequency and Fermi velocity", "method": {"name": "r²SCAN+rVV10", "program": "The DFT code and BoltzTraP2 26.3.1", "known_error": "In our tests on 28 metals, its plasma frequencies missed the measured ones by 13% in the median and were mostly too high, most of all in the magnets Fe and FeSn, at 1.7 and 2.6 times the measured."}, "notes": ["BoltzTraP2 interpolated the bands from 791 irreducible k-points. The sums over the Fermi surface are at 300 K, without spin–orbit coupling. The plasma frequency is Drude's, unscreened. All electrons are taken to have one mean free path λ, which isn't calculated. Correlations that make electrons heavier are left out."], "values": {"plasma_frequency_eV": 2.8, "rms_fermi_velocity_1e5_m_per_s": 4.01, "resistivity_times_mean_free_path_1e-16_ohm_m2": 28.3, "lowest_plasma_frequency_eV": 2.5, "highest_plasma_frequency_eV": 3.15, "resistivity_times_mean_free_path_along_best_axis_1e-16_ohm_m2": 22.2, "resistivity_times_mean_free_path_along_worst_axis_1e-16_ohm_m2": 36.1}, "structure": {"cell": {"a": 7.054, "b": 6.521, "c": 6.513}, "sites": [["Ba", "2a", 0, 0.1473, 0], ["Ir", "2a", 0, 0.5982, 0.2602], ["Bi", "2a", 0, 0.8823, 0.5503], ["Bi", "4b", 0.2457, 0.3334, 0.4541]], "relaxed_in": "r²SCAN+rVV10", "starting_structure": "a calculated one from the Alexandria database"}, "ground_state": {"method": "r²SCAN+rVV10", "program": "dft", "energy_above_hull_meV_per_atom": 108, "magnetic_order": "none"}, "notes_on_the_results": {"notes": ["The plasma frequency is 3.15 eV along c, 2.72 along a and 2.50 along b, with a root mean square of 2.80. On their own k-mesh, these sums have 0.56 states per eV and atom at the Fermi level.", "The resistivity times λ is 22.2 × 10⁻¹⁶ Ω m² along c, 30.1 along a and 36.1 along b, with a harmonic mean of 28.3."]}, "run_times": {"this_property": ["r²SCAN+rVV10 single point with band energies, 7 runs (10 atoms, 150 k-points): from 16 s (bands at 54 k-points) to 55 s (bands at 305 k-points) on 16 vCPUs, summing to 4.0 min.", "BoltzTraP2, band interpolation and Boltzmann transport, 4 runs (10 atoms, 4 bands): from 3 s (54 irreducible k-points) to 6 s (791 irreducible k-points) on 4 vCPUs (Intel Xeon), summing to 15 s.", "Together these used 65 vCPU-minutes."]}}